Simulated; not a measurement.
{"formula": "ZrNbRh6", "space_group": "P6_3/mmc", "property": "Bader charges", "method": {"name": "r²SCAN, with Bader's analysis of the density", "program": "our DFT code", "known_error": "In our tests on over 100 crystals, our DFT code's and VASP's mean charges of an element differed by 0.01 e in the median, and by about 0.3 e at most, in perchlorates, where our DFT code's match a calculation with all the electrons."}, "notes": ["A Bader charge is not an oxidation state: in a salt it's usually smaller, and in an alloy it also counts how the atoms share the space.", "Our own script averages the atoms' charges, and gives any maximum of the density on a bond between two like atoms of a non-metal or metalloid to those atoms.", "Electrons between the atoms, as in an electride, count as an atom's unless the density has a maximum there."], "values": {"mean_charges_e": {"Zr": 1.75, "Nb": 1.47, "Rh": -0.54}, "mean_basin_volumes_Å3": {"Zr": 11.5, "Nb": 12.3, "Rh": 15.8}}, "structure": {"cell": {"a": 5.526, "c": 8.951}, "sites": [["Zr", "2c", "1/3", "2/3", 0.25], ["Nb", "2a", 0, 0, 0], ["Rh", "6g", 0.5, 0, 0], ["Rh", "6h", 0.8304, 0.6608, 0.25]], "relaxed_in": "r²SCAN", "starting_structure": "a calculated one, made by putting other elements into a structure from the Materials Project or the Crystallography Open Database and relaxing it with the learned potential PET-OMat"}, "ground_state": {"method": "r²SCAN", "program": "our DFT code", "energy_above_hull_meV_per_atom": 13, "magnetic_order": "none"}, "run_times": {"this_property": ["Our DFT code, r²SCAN single point with Bader charges (16 atoms, 486 k-points): 39 s on 4 vCPUs (AMD EPYC)."]}}